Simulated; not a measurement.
{"film": "amorphous In–Zn oxide (In:Zn = 1:3)", "defect": "an oxygen vacancy", "series": "Oxygen vacancies in amorphous In–Zn oxide (In:Zn = 1:3), from site to site", "method": "Plane-wave PAW DFT in our DFT code, at the one k-point (¼, ¼, ¼) and at the film's own fixed lattice. r²SCAN found the structures, with the middle of a smooth cutoff at 330 eV in the searches and then at 540 eV. HSE06, DD-PBE0 and HISS are single points at those structures, at 510 eV. DD-PBE0 has 1/ε∞ = 0.252 of exact exchange, by the film's calculated ε∞, and HISS is a double range-separated hybrid. An even number of electrons was relaxed without spin, and then tested for a lower magnetic state in r²SCAN, but in the hybrids only at saddles with a narrow gap. \"HSE06, relaxed\" is no single point, but has each structure converged again in HSE06. At each charge DFT relaxed starting structures about the site, and for a full shell that stayed there a learned potential proposed more. The lowest form at the site was taken, which needn't be the lowest in the cell. Where hops were searched, it then settled, step by step, into any lower minimum that it reaches with its electrons kept, either over less than 0.2 eV or, if that minimum is no hop away, by a way no higher than its lowest hop. Values are for the settled form unless they say otherwise. A vacancy lies at that O site of the perfect film which is left over when all O are matched to those by the least movement, so it can move while trapped electrons stay on some of the same metals. An ionised one often settles at another site, and its main level then includes that move. Annealing, which wasn't done, would let an ionised one find lower sites and the glass close up further about it, and so raise its levels. A formation energy has the Fermi level at the conduction edge, counts O from ½O₂ and H from ½H₂ at rest, and has Kumagai and Oba's correction for a charge's images. A level (q/q′) is the Fermi level at which those charges tie. Levels are counted from the same method's conduction edge in the perfect cell, with its atoms at rest, so a negative one is in the gap and a positive one in the band. That edge is at Γ, from a 2×2×2 mesh. Electrons that spread over more than a quarter of the atoms are the band's, and give no value. Atoms' shares and charges, lengths and harmonic wavenumbers are r²SCAN's. A free energy adds the ideal gas and three modes for each atom that comes or goes, and no other change in the film's vibrations or edges. To see whether the glass itself had relaxed, each full shell's form was undone, with any missing O put back in the best of up to 25 holes. A form one hop away wasn't, and may include such a gain. It's the end of one of the lowest few hops, and others may end lower. In, Ga and Zn count as bonded to O within 2.65, 2.35 and 2.5 Å, and to H within 2.45, 2.2 and 2.25. A bond to O is broken or made if it passes that by 0.15 Å on both sides. Coordinates are in Å from the O, the vacant site, the H or the middle of two H.", "film's_making": "The film is modelled by 7 cubic, periodic and stoichiometric cells of 153 atoms, with no surface and no hydrogen of their own. A learned potential cooled each from a melt, at 30 K/ps from 1,900 to 700 K, at no pressure. Most compositions were cooled more slowly, but those like this one then tend to crystallise. 3 more of this film's cells were dropped for beginning to crystallise. r²SCAN relaxed the cells to zero pressure, though a cube keeps a shear stress of about 1 GPa, and aged them: it put a vacancy (neutral, and +2) or a proton at each O, or a hydride beside each metal atom, relaxed, undid that and relaxed again, and kept any form that was over 0.04 eV lower with no O–O or metal–metal bond. A wider search can still find lower ones. A sputtered or ALD film isn't made so, and its structure may differ.", "known_errors": "At 34 sites r²SCAN's search was repeated with twice the effort and another seed. Of their 60 forms, 49 kept their energy within 0.05 eV. Seven came out lower, by up to 0.4 eV (about 30% of r²SCAN's gap), and four higher, by up to 0.75. Forms in five compositions were relaxed again in cells eight times as large, in r²SCAN at the lower cutoff and with no new search. Some bare vacancies then gave their electrons to the band, and fell by 0.4 to 1.5 eV (30% of r²SCAN's gap or more), so the small cell can hold forms that a film wouldn't. They were all three neutral ones whose filled level lay within 0.3 eV of the conduction edge, three of 13 from there to 0.7, and seven of nine at +1 within 0.6, but none of 13 deeper forms. With electrons kept at the defect, 39 levels moved by 0.05 eV (root mean square; 4% of that gap), and 81 formation energies by 0.06, but 20 others, in which more than five atoms move over 0.5 Å, by 0.18 (15%). At the same structures, 16 r²SCAN levels differed in VASP by 0.04 eV, and 40 formation energies by 0.07 (root mean squares; 3 and 5% of the gap). From each method's conduction edge, 29 levels lay on average 0.57 eV higher in r²SCAN than in the RPA with G₀W₀'s edge, and 0.40 higher in HSE06 (19 and 14% of G₀W₀'s gap). DD-PBE0's and HISS's differed from the RPA's by 2 and 5% of it (root mean squares), though their gaps are 17% wider. Where the ionised vacancy barely stays at its site, how far it settles depends on the search. ", "lab_check": "We found no measured thermodynamic level or formation energy of this defect in an amorphous film, so those and their trends with composition are unchecked. In crystalline ZnO, each method makes the vacancy deep, with no stable +1 charge, as is observed. Its filled level's depth there was 32% (1.0 eV) less than its absorption peak's energy in HSE06, which misses our bar of 0.8 eV, and 9 to 11% less in DD-PBE0 and HISS. With no bar set, 53 neutral vacancies' filled levels in amorphous InGaZnO₄ were compared with the mean optical depths of states in two sorts of transistor, which were put down to vacancies only by comparison with DFT. On average HSE06's were 17 and 31% too shallow, DD-PBE0's 36 and 13% too deep, and HISS's within 15%. HSE06's gap of amorphous InGaZnO₄ is 21% under measured ones, and DD-PBE0's and HISS's are 8 to 9% over.", "cell": {"atoms": "In18 Zn54 O81", "side_Å": 12.46, "film's_density_g/cm³": 6.03}, "site": "cell 6, site 74 (In2Zn2), an O that was chosen at random, apart from its cell's others", "that_O_in_the_perfect_film": {"its_metals_(and_how_many_O_each_has)": "Zn at 1.98 Å (4 O), Zn at 2.04 Å (4 O), In at 2.20 Å (6 O), In at 2.24 Å (5 O)", "Bader_charge_e": -1.29, "electron's_potential_energy_over_the_mean_at_O_eV": -0.16, "atoms_within_3.5_Å_xyz": "O 0.00 0.00 0.00; Zn -0.16 1.10 1.65; Zn 1.76 0.58 -0.86; In 0.59 -2.11 0.16; In -2.20 -0.37 0.22; O 2.59 -0.84 0.30; O -2.10 1.06 1.76; O -2.29 -0.10 -1.89; O -1.69 -2.37 0.64; O 0.50 -2.48 -1.90; Zn 2.20 -0.57 2.20; O 0.84 -2.05 2.28; Zn -1.07 -1.47 -2.65; O 0.57 2.89 1.54; O 0.88 0.57 3.25"}, "cell's_gap_eV": {"r²SCAN": 0.94, "HSE06": 2.08, "DD-PBE0": 2.78, "HISS": 2.96, "HSE06, relaxed": 2.11}, "calculated_static_permittivity_in_the_correction": 13.3, "charges": [{"charge": "+2", "starting_structures": "27, of which 14 went to another place or bonding", "has_settled_at_another_O_site": {"its_metals_(and_how_many_O_each_has)": "Zn at 1.96 Å (4 O), Zn at 2.00 Å (4 O), Zn at 2.01 Å (4 O), In at 2.37 Å (6 O)", "Bader_charge_e": -1.29, "electron's_potential_energy_over_the_mean_at_O_eV": -0.11}, "from_the_chosen_site_Å": 2.74, "film's_change": {"furthest_move": "O by 1.51 Å", "move_over_0.5_Å": "5 O and 2 Zn", "bonds_broken": "3 Zn–O", "bonds_made": "1 In–O and 3 Zn–O"}, "atoms_within_3.5_Å_xyz": "O -1.32 0.69 0.11; Zn -0.60 0.32 1.96; Zn -0.53 1.57 -1.34; In -2.05 -1.43 -0.15; Zn 2.60 0.54 -0.92; O -1.73 -1.29 1.95; O 2.48 1.32 0.82; O -0.61 -3.06 0.02; In 1.55 -2.88 -0.12; O 2.94 -1.39 -0.64; O -2.00 -1.56 -2.22; O 2.03 0.12 -2.74; Zn -2.52 2.05 1.13; O 0.34 3.27 -1.03", "formation_energy_eV": {"r²SCAN": 3.21, "HSE06": 3.46, "DD-PBE0": 4.1, "HISS": 4.45, "HSE06, relaxed": 3.5}, "of_which_the_images'_correction_in_r²SCAN_eV": 0.36, "a_lower_form_one_hop_away": {"hop": "the vacancy moves", "barrier_in_r²SCAN_eV": 0.35, "formation_energy_eV": {"r²SCAN": 2.97, "HSE06": 3.18, "DD-PBE0": 3.81, "HISS": 4.13, "HSE06, relaxed": 3.22}}, "formation_energy_at_the_chosen_site,_before_it_settles_eV": {"r²SCAN": 3.24, "HSE06": 3.5, "DD-PBE0": 4.14, "HISS": 4.51, "HSE06, relaxed": 3.54}}, {"charge": "+1", "starting_structures": "3, of which 3 gave electrons to the conduction band", "no_form": "r²SCAN found none here, and the hybrids weren't tried."}, {"charge": "0", "starting_structures": "39", "trapped_electrons": {"of_the_highest_filled_level": "Zn with 3 O has 16% (and gains 0.44 e), In with 4 O has 8% (and gains 0.34 e), In with 5 O has 7% (and gains 0.25 e)", "closest_of_those_metals": "Zn–In at 2.72 Å, against 2.89 in the perfect film"}, "film's_change": {"furthest_move": "Zn by 0.38 Å"}, "atoms_within_3.5_Å_xyz": "Zn -0.14 0.99 1.49; In 0.56 -2.10 0.17; In -2.18 -0.39 0.32; Zn 2.12 0.64 -0.98; O 2.49 -0.76 0.27; O -2.24 -0.07 -1.81; O -2.07 1.09 1.85; O -1.72 -2.42 0.69; Zn 2.14 -0.52 2.20; O 0.51 -2.45 -1.89; O 0.85 -2.06 2.29; Zn -1.07 -1.46 -2.63; O 0.55 2.81 1.45; O 0.81 0.57 3.25", "trapped_electrons'_Kohn–Sham_level_eV": {"r²SCAN": -0.21, "HSE06": -0.7, "DD-PBE0": -1.34, "HISS": -1.06, "HSE06, relaxed": -0.78}, "formation_energy_eV": {"r²SCAN": 3.98, "HSE06": 3.8, "DD-PBE0": 3.83, "HISS": 4.28, "HSE06, relaxed": 3.8}}], "level_(+2/0)_from_the_conduction_edge_eV": {"r²SCAN": 0.39, "HSE06": 0.17, "DD-PBE0": -0.14, "HISS": -0.09, "HSE06, relaxed": 0.15}, "that_level_with_the_lower_forms_one_hop_away_eV": {"r²SCAN": 0.51, "HSE06": 0.31, "DD-PBE0": 0.01, "HISS": 0.08, "HSE06, relaxed": 0.29}, "stable_charge_at_the_conduction_edge,_before_any_hop": {"r²SCAN": "+2", "HSE06": "+2", "DD-PBE0": "0", "HISS": "0", "HSE06, relaxed": "+2"}, "those_methods_agree_on_it": false, "levels_with_every_charge_at_the_chosen_site_eV": {"(+2/0)": {"r²SCAN": 0.37, "HSE06": 0.15, "DD-PBE0": -0.15, "HISS": -0.12, "HSE06, relaxed": 0.13}}, "repeats": [{"method": "r²SCAN in VASP 6.6.1, with its usual PAW potentials (In_d, Ga_d, Zn, O and H), at 600 eV and at the same k-point and structures. Where a filled level lies within 0.5 eV of the conduction edge, the lower of a singlet and a triplet is taken. A charged cell's PBEsol start warns of BRMIX, as it begins from neutral atoms. The gases, the alignment, the gap and the edge are VASP's own, the last two from a run at Γ alone.", "cell's_gap_eV": 0.91, "formation_energy_by_charge_eV": {"+2": 3.35, "0": 4.04}, "level_(+2/0)_from_the_conduction_edge_eV": 0.34}], "notes": ["At charge 0, in r²SCAN, the highest filled level lies over the conduction edge or within 0.3 eV of it, so in a larger cell the band may take its electrons.", "At charge 0, r²SCAN's search found a way under 0.2 eV high on which it gives electrons to the conduction band.", "In DD-PBE0 and HISS, the other charge is the stable one after that hop."], "note_on_the_runs": "A run of rough relaxations has up to four, with the time of all and the steps of the longest.", "run_times": ["rough r²SCAN relaxations of a search, in our DFT code, 37 runs (152 to 153 atoms): 47 to 726 s each on 8 vCPUs (AMD EPYC, Intel Xeon).", "relaxations with a learned potential, and not DFT, 2 runs (152 atoms): 5 to 7 s each on one shared H100.", "r²SCAN relaxation and single point, in our DFT code, 4 runs (152 to 153 atoms): 177 to 211 s each on 8 vCPUs (AMD EPYC).", "single points in HSE06, DD-PBE0, HISS, with the search for lower states, in our DFT code (152 atoms): 36 s on one H100.", "HSE06 relaxation and single point, in our DFT code (152 atoms): 22 s on one H100.", "rough r²SCAN relaxations of a search, in our DFT code, 7 runs (153 atoms): 171 to 2,148 s each on 4 vCPUs (AMD EPYC, Intel Xeon).", "single points in HSE06, DD-PBE0, HISS, with the search for lower states, in our DFT code, 3 runs (152 to 153 atoms): 33 to 36 s each on one H200.", "HSE06 relaxation and single point, in our DFT code, 3 runs (152 to 153 atoms): 17 s each on one H200.", "the molecule O₂ in each method, in our DFT code (2 atoms): 72 s on one H200.", "r²SCAN force constants by finite differences, in our DFT code (153 atoms): 283 s on 8 vCPUs (AMD EPYC).", "single points in r²SCAN, HSE06, DD-PBE0, HISS, with the search for lower states, in our DFT code (153 atoms): 91 s on one H200.", "single points in HSE06, with the search for lower states, in our DFT code (153 atoms): 29 s on one H200."]}